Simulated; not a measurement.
{"formula": "Sc2CuSb4", "space_group": "P-4m2", "property": "Bader charges", "method": {"name": "r²SCAN, with Bader's analysis of the density", "program": "our DFT code", "known_error": "In our tests on over 100 crystals, our DFT code's and VASP's mean charges of an element differed by 0.01 e in the median, and by about 0.3 e at most, in perchlorates, where our DFT code's match a calculation with all the electrons."}, "notes": ["Sites are numbered by element in the order of the structure's list, and are given only where an element's atoms differ by 0.05 e or more.", "A Bader charge is not an oxidation state: in a salt it's usually smaller, and in an alloy it also counts how the atoms share the space.", "Our own script averages the atoms' charges, and gives any maximum of the density on a bond between two like atoms of a non-metal or metalloid to those atoms.", "Electrons between the atoms, as in an electride, count as an atom's unless the density has a maximum there.", "The values leave out spin–orbit coupling."], "values": {"mean_charges_e": {"Sc": 1.55, "Cu": -0.41, "Sb": -0.67}, "charges_of_unlike_sites_e": {"Sb1": -0.54, "Sb2": -0.55, "Sb3": -0.8}, "mean_basin_volumes_Å3": {"Sc": 12.5, "Cu": 15.8, "Sb": 30.3}}, "structure": {"cell": {"a": 4.232, "c": 9.036}, "sites": [["Sc", "2g", 0, 0.5, 0.239], ["Cu", "1a", 0, 0, 0], ["Sb", "1c", 0.5, 0.5, 0.5], ["Sb", "1d", 0, 0, 0.5], ["Sb", "2g", 0, 0.5, 0.8508]], "relaxed_in": "r²SCAN", "starting_structure": "a calculated one, made by putting other elements into a structure from the Materials Project or the Crystallography Open Database and relaxing it with the learned potential PET-OMat"}, "ground_state": {"method": "r²SCAN", "program": "our DFT code", "energy_above_hull_meV_per_atom": 71, "magnetic_order": "none"}, "run_times": {"this_property": ["Our DFT code, r²SCAN single point with Bader charges (7 atoms, 576 k-points): 31 s on 4 vCPUs (AMD EPYC)."]}}